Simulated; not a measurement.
{"formula": "CaNbAl11", "space_group": "C2/m", "property": "relaxed structure and formation energy", "method": {"name": "r²SCAN", "program": "dft", "known_error": "On alloys and other crystals with few anions or none in our tests, it missed measured formation enthalpies by 0.05 eV per atom and volumes by 1.5% on average. Its competing phases and elements may have used any of our builds. Put on one zero, their energies agreed within 0.13 meV per atom in nine of ten, but about one magnetic run in fifty ended in another state."}, "notes": ["A learned potential took the relaxation's first steps, and DFT finished it. No distortion of lower symmetry was looked for, except any that an order of spins or orbitals brings, so the crystal may be unstable against one.", "The hull is built from a list of measured and predicted phases of these elements, in the same method. Most of those were relaxed by a learned potential and then loosely by DFT, which in a few left the potential's cell as it was.", "In our tests the cohesive energies of 22 transition metals missed by 0.4 eV per atom on average, and a compound carries its elements' errors in proportion.", "The states at the Fermi level are averaged over about 0.1 eV.", "A label such as Al1 counts that element's sites, in the structure's order.", "The formation energy is relative to fcc Ca, bcc Nb and fcc Al.", "Our list of phases has no other structure of this formula, so none was compared."], "values": {"formation_energy_eV_per_atom": -0.162, "energy_above_hull_meV_per_atom": 70, "cohesive_energy_eV_per_atom": 3.86, "band_gap_eV": 0.0, "states_at_fermi_level_per_eV_per_atom": 0.31, "unenhanced_sommerfeld_coefficient_mJ_per_K2_per_mol_of_atoms": 0.73, "density_g_per_cm3": 3.1, "volume_Å3_per_atom": 17.73, "magnetic_order": "none", "dimensions_of_bonding": 3, "is_polar": false, "nearest_neighbours_Å": {"Al–Al": 2.65, "Nb–Al": 2.66, "Ca–Al": 3.3}, "neighbours": {"Ca": "18 Al at 3.30 to 3.57 Å and 2 Nb at 3.51 Å", "Nb": "10 Al (2 at 2.66, 4 at 2.71 and 4 at 2.78 Å) and 2 Ca at 3.51 Å [icosahedron]", "Al1": "2 Nb at 2.66 Å, 8 Al (4 at 2.70 and 4 at 2.87 Å) and 2 Ca at 3.57 Å [icosahedron]", "Al2": "10 Al at 2.65 to 2.89 Å and 2 Ca at 3.56 Å [icosahedron]", "Al3": "9 Al at 2.65 to 3.02 Å, 1 Nb at 2.71 Å and 2 Ca at 3.31 and 3.42 Å [distorted icosahedron]", "Al4": "11 Al at 2.71 to 3.31 Å, 1 Nb at 2.78 Å and 1 Ca at 3.30 Å"}, "lowest_mixture_of_other_formulas": [{"formula": "Al", "share_of_atoms": 0.462}, {"formula": "NbAl3", "space_group": "I4/mmm", "share_of_atoms": 0.308, "formation_energy_eV_per_atom": -0.481, "structure_is_from": "the Materials Project"}, {"formula": "CaAl2", "space_group": "Fd-3m", "share_of_atoms": 0.231, "formation_energy_eV_per_atom": -0.363, "structure_is_from": "the Materials Project"}], "energy_above_that_mixture_meV_per_atom": 70}, "structure": {"cell": {"a": 5.33, "b": 13.194, "c": 7.018, "beta": 110.93}, "sites": [["Ca", "2a", 0, 0, 0], ["Nb", "2c", 0, 0, 0.5], ["Al", "2d", 0, 0.5, 0.5], ["Al", "4e", 0.25, 0.25, 0], ["Al", "8j", 0.1163, 0.3884, 0.2195], ["Al", "8j", 0.1644, 0.1753, 0.3586]], "relaxed_in": "r²SCAN", "before_relaxation": {"source": "a calculated one from the Alexandria database", "space_group": "C2/m", "cell": {"a": 5.391, "b": 13.266, "c": 7.051, "beta": 111.01}, "sites": [["Ca", "2a", 0, 0, 0], ["Nb", "2c", 0, 0, 0.5], ["Al", "2d", 0, 0.5, 0.5], ["Al", "4e", 0.25, 0.25, 0], ["Al", "8j", 0.1165, 0.3882, 0.2195], ["Al", "8j", 0.1649, 0.1748, 0.3577]]}}, "notes_on_the_results": {"notes": ["No lower state came from starting with parallel or opposed spins."]}, "run_times": {"relaxation_and_ground_state": ["The learned potential PET-MAD, first guess at the structure, which DFT may not use (13 atoms): 10 s on 4 vCPUs (AMD EPYC).", "r²SCAN single point, 4 runs (13 atoms): from 9 s (160 k-points, light settings) to 12 s (180 k-points, light settings) on 4 vCPUs (AMD EPYC), summing to 44 s.", "r²SCAN single point, 7 runs: from 5 s (13 atoms, 160 k-points, spin-polarised, light settings) to 18 s (26 atoms, 96 k-points, spin-polarised, light settings) on 16 vCPUs (AMD EPYC), summing to 84 s.", "r²SCAN relaxation, 2 runs (13 atoms): 11 s (384 k-points, 4 steps) and 12 s (192 k-points, 7 steps) on 16 vCPUs (AMD EPYC).", "r²SCAN single point with band energies (13 atoms, 240 k-points, bands at 294 k-points): 9 s on 16 vCPUs (AMD EPYC).", "Together these used 35 vCPU-minutes."]}}